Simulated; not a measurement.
{"formula": "Pd5AuSn3", "space_group": "P6_3/mcm", "property": "Bader charges", "method": {"name": "r²SCAN, with Bader's analysis of the density", "program": "our DFT code", "known_error": "In our tests on over 100 crystals, our DFT code's and VASP's mean charges of an element differed by 0.01 e in the median, and by about 0.3 e at most, in perchlorates, where our DFT code's match a calculation with all the electrons."}, "notes": ["Sites are numbered by element in the order of the structure's list, and are given only where an element's atoms differ by 0.05 e or more.", "A Bader charge is not an oxidation state: in a salt it's usually smaller, and in an alloy it also counts how the atoms share the space.", "Our own script averages the atoms' charges, and gives any maximum of the density on a bond between two like atoms of a non-metal or metalloid to those atoms.", "Electrons between the atoms, as in an electride, count as an atom's unless the density has a maximum there.", "The values leave out spin–orbit coupling."], "structure": {"cell": {"a": 7.934, "c": 5.665}, "sites": [["Pd", "4d", "1/3", "2/3", 0], ["Pd", "6g", 0.3027, 0, 0.25], ["Au", "2b", 0, 0, 0], ["Sn", "6g", 0.6339, 0, 0.25]], "relaxed_in": "r²SCAN", "starting_structure": "a calculated one from the Alexandria database"}, "values": {"mean_charges_e": {"Pd": -0.38, "Au": -0.28, "Sn": 0.73}, "charges_of_unlike_sites_e": {"Pd1": -0.33, "Pd2": -0.42}, "mean_basin_volumes_Å3": {"Pd": 17.2, "Au": 18.2, "Sn": 16.8}}, "ground_state": {"method": "r²SCAN", "program": "our DFT code", "energy_above_hull_meV_per_atom": 22, "magnetic_order": "none"}, "run_times": {"this_property": ["Our DFT code, r²SCAN single point with Bader charges (18 atoms, 441 k-points): 17 s on 16 vCPUs (AMD EPYC)."]}}